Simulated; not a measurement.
{"material": "amorphous SiO₂/largely crystalline HfO₂ with an oxide layer of 50% Ca and 50% Ce, at 10.9×10¹⁴ cations/cm²", "family": "thinner and thicker dipole layers between amorphous silica and largely crystalline hafnia", "design": {"dopant": "Ca", "codopant": "Ce", "share": 50, "cations": 12}, "added_cations_1e14_per_cm2": {"Ca": 5.44, "Ce": 5.44}, "method": "Learned potentials made this structure. NEP89 quenched the two films, and PET-MAD relaxed them, and then, with every mass set to 25 u, melted the middle of the stack at 5000 K, held it at 3200 K for 4.5 ps, cooled it to 1400 K in 9 ps and then to 100 K, and relaxed it. r²SCAN at 500 eV (PAW, Γ point, dipole correction) then relaxed it for up to 12 steps, towards 0.12 eV/Å. Atoms tagged 0 stayed where the potentials put them, and those tagged 2 moved as one body. The undoped stacks' and crystalline oxides' values were calculated beforehand in the DFT code, with the same PAW files. A threshold shift is the vacuum step of a blank, which is the same stack with a layer of HfO₂, less this stack's. The blank's layer has as many cations as this one. What HSE06 adds to the blank is taken from a blank with eight. No cell was tested for whether bonds still join the silica to the hafnia.", "check_against_measurements": "At this dose the method failed its check. With La, Al and Y, mean shifts from the blank were 0.37 V off, where predicting no shift gives 0.29, though the three came out in the measured order. From the stack with no layer, which wasn't the check's zero, they were 0.20 V off. The measured values were interpolated or scaled from other doses, and the other elements and quantities are unchecked at this one. No measured shift was compared for Ca. No measured shift was compared for Ce.", "limits": "There is no silicon channel, gate metal or fixed charge, and the layer was put at the interface by hand. The potentials have no explicit long-range electrostatics. PET-MAD's energies favour large dipoles more than r²SCAN's do, so it probably exaggerates differences between layers. The slab's free faces can set its gap. The melt's height is fixed by an assumed volume for each oxide, which the added thickness mostly repeats.", "note": "This is one small glass. Its step scatters from glass to glass by 0.6 to 1.2 V, depending on the layer, so only the mean of many is a prediction. A state's shares are as the DFT code divides it among the atoms, and another division would give other shares.", "zero_of_the_shifts": "The blank only adds HfO₂ to HfO₂, which should shift nothing, yet its vacuum step lies 0.41 ± 0.05 V from that of the stack with no layer, for an unknown cause. So the zero of these shifts is unsure by about that much, and those from the blank were mostly more negative than the measured ones.", "threshold_shift_of_all_cells_V": {"mean": -0.842, "standard_error": 0.06, "cells": 122, "mean_from_the_stack_with_no_layer": -0.416}, "r2SCAN": {"vacuum_step_hafnia_less_silica_eV": -0.37, "slab_gap_eV": 1.479, "highest_filled_state_shares": {"O": 0.88, "Si": 0.03, "Hf": 0.0, "Ca": 0.01, "Ce": 0.07}, "lowest_empty_state_shares": {"O": 0.04, "Si": 0.0, "Hf": 0.0, "Ca": 0.0, "Ce": 0.96}, "threshold_shift_V": -1.347, "largest_force_left_eV_per_angstrom": 0.806, "dopants": {"Ca": {"effective_coordination_number": 4.68, "oxygen_bond_angstrom": 2.337, "share_of_its_oxygens_on_Si": 0.76, "share_of_its_oxygens_on_Hf": 0.16}, "Ce": {"effective_coordination_number": 4.78, "oxygen_bond_angstrom": 2.205, "share_of_its_oxygens_on_Si": 0.42, "share_of_its_oxygens_on_Hf": 0.46}}, "Si_O_Si_bridges": 38, "oxygens_on_one_Si": 20, "O_O_bonds": 0}, "structure_from_the_learned_potentials": {"cell_angstrom": [10.5, 10.5, 30.0], "elements": "O O Si O O O O O O Si Si Si Si O O Si O Si O O O Si Si O O Si O O Si O O O O Si O Si Si O O Si O O O O O O O O Si O O O Si O O O O Si Si Si Si O Si Si O O O O O Si O O Hf O O Hf O Hf Hf O O O Hf Hf O O Hf O Hf O Hf O O O Hf O Hf O O O O O Hf O O O O O O O O O O O O O O O O Hf O O Hf Hf O O O Hf O O Hf Hf O O O Hf O O Hf Hf O Hf Hf Hf O Ca O O Ce Ca Ca Ce O Ca O O O O O O O Ca Ca O O O Ce O O Ce O O Ce Ce", "tags": "110010010100100011101110111010101001111001101001011001010110000100111010212121212121211122222212111112212222111211112111111211222211222212212122111111111111111111111111111111", "positions_angstrom": [[4.843, 0.931, 12.507], [6.84, 10.39, 9.626], [0.344, 5.976, 6.101], [9.718, 9.804, 5.29], [6.445, 6.962, 14.382], [4.152, 6.838, 7.788], [7.251, 0.693, 5.174], [3.111, 4.456, 9.473], [0.529, 8.757, 7.408], [3.11, 3.238, 15.56], [0.458, 9.596, 8.78], [3.5, 6.407, 6.361], [1.89, 4.423, 10.563], [6.832, 5.11, 6.651], [0.654, 3.058, 7.833], [5.507, 4.121, 6.519], [5.824, 6.409, 10.497], [1.564, 7.415, 10.687], [7.866, 5.568, 9.057], [6.113, 8.684, 7.794], [2.991, 1.963, 8.619], [4.058, 3.193, 9.096], [7.462, 6.068, 10.558], [4.323, 5.068, 5.904], [0.36, 7.894, 11.729], [1.765, 9.286, 17.418], [1.18, 2.885, 10.266], [5.189, 3.599, 8.027], [1.362, 2.066, 8.832], [5.562, 2.706, 5.647], [8.318, 4.29, 14.349], [8.28, 10.356, 7.377], [4.822, 5.145, 12.738], [6.818, 10.139, 8.06], [4.544, 0.043, 5.258], [5.545, 8.115, 13.839], [8.298, 3.273, 15.712], [4.532, 4.033, 15.524], [9.712, 9.362, 9.793], [5.759, 1.071, 5.811], [3.595, 9.379, 7.408], [3.08, 7.172, 11.389], [6.916, 2.738, 12.814], [9.48, 6.137, 7.031], [8.952, 9.551, 12.424], [8.721, 3.647, 7.381], [3.735, 7.748, 5.399], [1.011, 8.63, 18.767], [0.486, 8.895, 5.774], [7.81, 4.97, 11.702], [1.634, 8.67, 9.622], [1.92, 6.02, 6.579], [4.563, 8.34, 8.212], [4.77, 2.634, 10.403], [1.916, 9.595, 5.329], [5.348, 8.339, 12.196], [0.292, 7.362, 5.205], [4.701, 7.465, 11.015], [9.369, 8.606, 11.208], [8.717, 0.44, 5.906], [3.476, 9.358, 5.78], [0.119, 4.393, 5.622], [10.071, 3.192, 6.616], [8.197, 3.756, 12.768], [9.642, 1.796, 5.904], [0.574, 0.648, 8.404], [5.934, 9.604, 14.38], [9.501, 2.925, 12.44], [1.152, 5.877, 10.246], [8.234, 5.179, 7.518], [8.308, 7.415, 10.896], [5.866, 0.78, 7.407], [6.591, 6.01, 23.3], [5.232, 3.233, 18.702], [4.842, 7.124, 23.009], [6.658, 7.084, 19.406], [6.59, 4.638, 24.772], [4.766, 4.303, 20.703], [1.344, 3.347, 24.4], [4.989, 8.413, 18.963], [3.093, 4.638, 24.77], [6.656, 0.542, 21.117], [8.342, 8.597, 24.395], [5.327, 4.77, 17.294], [1.345, 9.852, 22.813], [3.027, 8.502, 20.68], [8.306, 4.488, 20.744], [10.093, 3.268, 21.185], [3.091, 6.01, 23.297], [3.092, 9.888, 24.772], [10.092, 0.764, 23.296], [10.092, 4.64, 24.772], [3.092, 2.197, 24.826], [6.592, 7.447, 24.824], [1.364, 9.763, 20.656], [1.344, 4.602, 22.816], [9.975, 7.081, 19.295], [10.051, 5.785, 21.1], [3.093, 5.627, 21.142], [3.956, 8.033, 14.35], [2.758, 8.06, 16.946], [8.34, 4.602, 22.817], [8.342, 3.346, 24.399], [0.682, 9.822, 16.357], [10.092, 2.199, 24.824], [3.091, 7.446, 24.822], [4.842, 1.875, 23.009], [10.092, 7.45, 24.823], [10.039, 0.519, 21.202], [8.354, 8.401, 18.876], [1.533, 0.149, 13.227], [8.34, 9.852, 22.812], [4.879, 0.767, 19.283], [8.45, 0.595, 19.152], [2.782, 2.585, 17.024], [3.085, 0.465, 21.151], [8.342, 7.126, 23.008], [3.062, 3.181, 20.36], [3.282, 5.404, 17.513], [6.645, 1.866, 19.52], [6.614, 8.541, 20.857], [8.323, 3.084, 19.236], [10.01, 1.971, 19.71], [6.592, 0.761, 23.299], [9.74, 3.56, 16.426], [10.101, 8.519, 20.82], [10.091, 9.89, 24.765], [1.343, 8.597, 24.396], [4.842, 9.848, 22.815], [1.344, 1.878, 23.009], [8.36, 9.635, 20.671], [1.32, 4.44, 20.703], [4.843, 4.6, 22.814], [6.593, 2.197, 24.825], [6.593, 9.888, 24.771], [4.842, 8.594, 24.398], [1.223, 5.902, 19.253], [8.342, 1.878, 23.008], [3.092, 0.761, 23.3], [3.064, 1.683, 18.844], [1.342, 7.127, 23.007], [4.771, 9.716, 20.65], [10.091, 6.012, 23.3], [4.843, 3.346, 24.398], [1.939, 4.348, 15.19], [7.998, 6.405, 15.828], [6.498, 3.216, 20.995], [0.817, 3.386, 18.945], [8.688, 10.151, 16.893], [0.03, 9.237, 14.064], [3.14, 5.907, 13.886], [4.957, 9.089, 16.713], [2.269, 4.27, 12.114], [4.929, 0.393, 10.347], [5.064, 5.709, 19.296], [2.911, 10.25, 18.078], [8.203, 1.659, 15.43], [1.2, 0.884, 19.346], [7.128, 4.029, 16.582], [6.642, 10.215, 17.243], [8.733, 8.791, 15.476], [1.028, 2.459, 12.948], [7.396, 0.557, 13.369], [6.652, 5.794, 21.176], [10.12, 6.447, 17.25], [3.108, 2.283, 14.236], [3.155, 6.969, 19.022], [4.444, 8.568, 9.806], [8.306, 5.854, 19.229], [4.782, 3.229, 12.625], [3.963, 0.176, 15.85], [6.236, 6.65, 17.313], [0.873, 4.74, 17.152], [3.502, 10.455, 13.87]]}, "structure_after_r2SCAN": {"cell_angstrom": [10.5, 10.5, 30.0], "elements": "O O Si O O O O O O Si Si Si Si O O Si O Si O O O Si Si O O Si O O Si O O O O Si O Si Si O O Si O O O O O O O O Si O O O Si O O O O Si Si Si Si O Si Si O O O O O Si O O Hf O O Hf O Hf Hf O O O Hf Hf O O Hf O Hf O Hf O O O Hf O Hf O O O O O Hf O O O O O O O O O O O O O O O O Hf O O Hf Hf O O O Hf O O Hf Hf O O O Hf O O Hf Hf O Hf Hf Hf O Ca O O Ce Ca Ca Ce O Ca O O O O O O O Ca Ca O O O Ce O O Ce O O Ce Ce", "tags": "110010010100100011101110111010101001111001101001011001010110000100111010212121212121211122222212111112212222111211112111111211222211222212212122111111111111111111111111111111", "positions_angstrom": [[4.789, 0.836, 12.292], [6.819, 10.402, 9.621], [0.344, 5.976, 6.101], [9.718, 9.804, 5.29], [6.691, 6.925, 13.832], [4.152, 6.838, 7.788], [7.251, 0.693, 5.174], [3.027, 4.508, 9.369], [0.529, 8.757, 7.408], [2.746, 2.94, 15.23], [0.458, 9.596, 8.78], [3.5, 6.407, 6.361], [1.842, 4.456, 10.507], [6.832, 5.11, 6.651], [0.654, 3.058, 7.833], [5.507, 4.121, 6.519], [5.736, 6.482, 10.478], [1.475, 7.422, 10.666], [7.798, 5.585, 9.024], [6.113, 8.684, 7.794], [2.998, 1.974, 8.585], [4.01, 3.262, 9.066], [7.363, 6.115, 10.509], [4.323, 5.068, 5.904], [0.226, 7.865, 11.66], [1.298, 9.136, 17.079], [1.19, 2.876, 10.236], [5.189, 3.599, 8.027], [1.364, 2.055, 8.813], [5.562, 2.706, 5.647], [8.275, 4.144, 14.201], [8.28, 10.356, 7.377], [4.658, 5.19, 12.715], [6.818, 10.139, 8.06], [4.544, 0.043, 5.258], [5.592, 8.046, 13.804], [7.978, 3.052, 15.461], [4.099, 3.878, 15.149], [9.667, 9.373, 9.722], [5.759, 1.071, 5.811], [3.595, 9.379, 7.408], [2.981, 7.229, 11.366], [6.811, 2.752, 12.584], [9.48, 6.137, 7.031], [8.836, 9.57, 12.316], [8.721, 3.647, 7.381], [3.735, 7.748, 5.399], [0.598, 8.344, 18.39], [0.486, 8.895, 5.774], [7.715, 5.025, 11.634], [1.604, 8.7, 9.634], [1.92, 6.02, 6.579], [4.563, 8.34, 8.212], [4.681, 2.752, 10.402], [1.916, 9.595, 5.329], [5.152, 8.44, 12.214], [0.292, 7.362, 5.205], [4.603, 7.517, 11.016], [9.271, 8.62, 11.117], [8.717, 0.44, 5.906], [3.476, 9.358, 5.78], [0.119, 4.393, 5.622], [10.071, 3.192, 6.616], [8.113, 3.737, 12.579], [9.642, 1.796, 5.904], [0.574, 0.648, 8.404], [5.928, 9.521, 14.443], [9.425, 2.99, 12.13], [1.085, 5.896, 10.174], [8.234, 5.179, 7.518], [8.194, 7.471, 10.781], [5.866, 0.78, 7.407], [6.103, 5.83, 22.896], [4.896, 3.121, 18.304], [4.354, 6.943, 22.605], [6.192, 6.892, 19.021], [6.102, 4.457, 24.368], [4.396, 4.114, 20.307], [0.855, 3.166, 23.996], [4.543, 8.263, 18.579], [2.605, 4.457, 24.367], [6.209, 0.331, 20.653], [7.854, 8.416, 23.992], [4.934, 4.599, 16.934], [0.856, 9.672, 22.409], [2.562, 8.311, 20.277], [7.822, 4.233, 20.342], [9.639, 3.102, 20.742], [2.603, 5.83, 22.893], [2.603, 9.707, 24.368], [9.604, 0.583, 22.892], [9.604, 4.46, 24.369], [2.604, 2.016, 24.423], [6.104, 7.266, 24.421], [0.851, 9.503, 20.29], [0.855, 4.421, 22.412], [9.51, 6.824, 18.92], [9.578, 5.61, 20.699], [2.62, 5.474, 20.734], [4.088, 7.797, 14.448], [2.251, 7.949, 16.466], [7.852, 4.421, 22.413], [7.854, 3.166, 23.996], [0.215, 9.812, 16.122], [9.604, 2.018, 24.42], [2.603, 7.266, 24.418], [4.354, 1.695, 22.605], [9.604, 7.269, 24.42], [9.553, 0.338, 20.817], [7.86, 8.172, 18.482], [1.367, -0.008, 12.923], [7.852, 9.671, 22.408], [4.302, 0.682, 19.021], [8.094, 0.34, 18.732], [2.442, 2.347, 16.706], [2.518, 0.29, 20.738], [7.853, 6.946, 22.604], [2.688, 3.005, 20.067], [2.834, 5.285, 16.98], [6.176, 1.58, 18.979], [6.134, 8.333, 20.484], [7.875, 2.83, 18.84], [9.563, 1.757, 19.309], [6.103, 0.58, 22.895], [9.322, 3.1, 16.402], [9.613, 8.302, 20.419], [9.603, 9.709, 24.362], [0.855, 8.416, 23.992], [4.353, 9.668, 22.411], [0.855, 1.698, 22.605], [7.877, 9.43, 20.274], [0.931, 4.227, 20.342], [4.355, 4.419, 22.41], [6.105, 2.016, 24.421], [6.104, 9.707, 24.367], [4.354, 8.414, 23.994], [0.77, 5.613, 18.847], [7.854, 1.697, 22.604], [2.603, 0.581, 22.896], [2.431, 1.485, 18.613], [0.853, 6.946, 22.603], [4.288, 9.556, 20.267], [9.603, 5.832, 22.896], [4.355, 3.165, 23.994], [1.487, 3.932, 14.823], [7.74, 6.199, 15.608], [6.064, 2.996, 20.577], [0.615, 3.004, 18.63], [8.094, 10.068, 16.468], [-0.174, 9.135, 13.952], [3.014, 5.8, 14.077], [4.47, 9.206, 16.51], [2.204, 4.312, 12.049], [4.857, 0.539, 10.096], [4.553, 5.555, 18.871], [2.502, 10.046, 17.733], [7.831, 1.478, 15.001], [0.639, 0.512, 18.896], [6.708, 3.801, 16.168], [6.095, 10.629, 17.164], [8.503, 8.511, 15.351], [0.889, 2.428, 12.731], [7.092, 0.488, 12.934], [6.151, 5.586, 20.76], [9.741, 6.112, 16.88], [2.925, 2.043, 13.888], [2.664, 6.803, 18.601], [4.388, 8.62, 9.791], [7.831, 5.617, 18.833], [4.664, 3.267, 12.642], [3.435, 0.017, 15.388], [5.839, 6.442, 16.921], [0.497, 4.409, 16.812], [3.328, 10.228, 13.39]]}, "run_times": ["melt and quench of 2 cells with the learned potential PET-MAD, 64 runs (174 atoms): 2,897 to 6,172 s each on 4 vCPUs (AMD EPYC, Intel Xeon).", "r²SCAN relaxation, 128 runs (174 atoms): 492 to 6,508 s each on 16 vCPUs (AMD EPYC, Intel Xeon).", "HSE06 single point, 3 runs (174 atoms): 1,021 to 1,399 s each on 16 vCPUs (Intel Xeon)."]}